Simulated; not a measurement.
{"formula": "V4MoCr5", "space_group": "P4/mmm", "property": "magnetic ground state among collinear orders", "method": {"name": "r²SCAN", "program": "dft", "known_error": "On metals of V to Ni other than oxides and halides in our tests, it told rightly whether a magnet has a net moment or is an antiferromagnet in 82 of 96, made strong magnets' net moments 14% too large on average, and gave moments to 13 of 22 that have no magnetic order. Its competing phases and elements may have used any of our builds. Put on one zero, their energies agreed within 0.13 meV per atom in nine of ten, but about one magnetic run in fifty ended in another state."}, "notes": ["The moments are spins alone, and a site's is that within a sphere whose radius is about 0.4 of its atom's shortest bond.", "A label such as V1 counts that element's sites, in the structure's order.", "Moments that are too large can reverse the polarisation's sign, as they do in iron.", "r²SCAN puts the magnetic metals Cr, Fe and Co too low in energy beside many of their compounds, so one that has been made can seem unstable, most of all where that element is among its competing phases.", "In our tests r²SCAN made most magnetic metals' net moments too large, a few by over half. A weak moment can be several times too large, and even a large one may not be real."], "caution": "Some of these results are doubtful; see the notes after them.", "structure": {"cell": {"a": 2.961, "c": 14.749}, "sites": [["V", "2g", 0, 0, 0.2028], ["V", "2g", 0, 0, 0.401], ["Mo", "1a", 0, 0, 0], ["Cr", "1d", 0.5, 0.5, 0.5], ["Cr", "2h", 0.5, 0.5, 0.1022], ["Cr", "2h", 0.5, 0.5, 0.3009]], "relaxed_in": "r²SCAN", "starting_structure": "a calculated one from the Alexandria database"}, "values": {"magnetic_order": "ferrimagnetic", "kind_of_order_is_decided_in_this_method": true, "net_moment_μB_per_formula_unit": 2.75, "magnetisation_T": 0.25, "site_moments_μB": {"V1": -1.03, "V2": -0.99, "Mo": -0.62, "Cr1": 1.7, "Cr2": 1.29, "Cr3": 1.7}, "spin_polarisation_at_fermi_level_percent": -62, "list_of_orders": [{"order": "the ground state's order (spins opposed in all of the Cr3–V1 pairs at 2.54 Å, all of the Cr3–V2 pairs at 2.56 Å and all of the Cr2–Mo pairs at 2.58 Å)", "energy_meV_per_magnetic_atom": 0}, {"order": "spins opposed in all of the Cr3–V1 pairs at 2.54 Å and all of the Cr3–V2 pairs at 2.56 Å (1.0 μB on only 3/4 of the V, 0.1 μB on Mo and 0.7 to 1.6 μB on Cr)", "energy_meV_per_magnetic_atom": 14.7}, {"order": "spins opposed in all of the Cr3–V1 pairs at 2.54 Å, half of the Cr3–V2 pairs at 2.56 Å and all of the Cr2–Mo pairs at 2.58 Å (0.3 to 1.0 μB on only 3/4 of the V, 0.5 μB on Mo and 0.3 to 1.7 μB on Cr)", "energy_meV_per_magnetic_atom": 18.0}]}, "ground_state": {"method": "r²SCAN", "program": "dft", "energy_above_hull_meV_per_atom": 80}, "notes_on_the_results": {"notes": ["By their coarse meshes of k-points, the list's energies can be several meV off.", "The polarisation is averaged over about 0.1 eV, and is negative since it favours the minority spin.", "Spins are opposed in all of the Cr3–V1 pairs at 2.55 Å and in all of the Cr1–V2 pairs at 2.55 Å.", "This is the lowest state found from 95 collinear starts. The list's distances and energies, per V or Cr atom, are from rougher runs with fewer k-points, on the structure relaxed from parallel spins. Some spins of a parallel start turned over by themselves, so there is no relaxed parallel state to compare with. The list leaves out the state without moments, which lies at +40."]}}